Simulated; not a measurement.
{"material": "amorphous Al₅₇B₄₃ oxide", "family": "silicate glasses and oxynitrides", "design": {"base": "Al", "second": "B", "second_percent": 43, "third": null, "third_percent": 0, "fourth": null, "fourth_percent": 0, "nitrogen": 0}, "nominal_atomic_percent": {"Al": 22.8, "B": 17.2, "O": 60.0}, "method": "One cell of this glass, which learned potentials quenched from the melt and DFT then relaxed. One cell's values scatter about the glass's. Springs kept the hot anions from pairing. So fast a quench leaves more disorder than a real glass has, and the composition may really crystallise or unmix. VASP then calculated the cells in r²SCAN+rVV10 at one k-point, without spin. A cell counts as relaxed if no force is over 0.15 eV/Å. A learned potential proposes how the ions follow a strain or a field, and directions in which it slides are pinned. That can leave one cell's modulus a fifth too high. The moduli are Voigt's averages, an upper bound. Neighbours are counted within 1.32 times the cation's usual distance to its three nearest anions, and their means are over the cations. The mean bond length averages each kind of bond's median. The formation energy is from the elements' crystals and molecules, whose runs had their own cutoff and k-meshes, with no correction. The electrons' responses are plain r²SCAN's. The spectrum is of independent electrons on a finer mesh, with the empty bands raised by HSE06's shift. Tauc's line is fitted where α is 30,000 to 200,000 per cm, and no gap is given where it ends well below the cells' lowest transitions. The index is at 633 nm, from ε∞ in a finite field, with that spectrum's dispersion.", "check_against_measurements": {"summary": "Against measurements on dense films and bulk glasses of oxides and oxynitrides, this method's mean error, and its root-mean-square error in a change, were: density 1% low and 5% (45 cases); Young's modulus 18% low and 21% (29 cases); index 1% high and 3% (34 cases); dielectric constant κ 3% low and 37% (76 cases); Tauc gap 13% low and 23% (31 cases, and 1 with no value). Over amorphous materials of all sorts, they were 1% high and 2% for 50 bond lengths, and 1% high and 13% for 53 coordination numbers. No formation energy or thermal conductivity was compared.", "properties": {"density": {"bar": "met", "least_change_taken_as_resolved": "12%"}, "Young's modulus": {"bar": "missed, with an error in a change of 21% (23% among films), against a bar of 11% and 64% for predicting no change", "least_change_taken_as_resolved": "26%"}, "refractive index": {"bar": "missed, with an error in a change of 4.1% among films, against a bar of 3.5% and 19% for predicting no change", "least_change_taken_as_resolved": "7%"}, "dielectric constant κ": {"bar": "missed, with an error in a change of 37% (45% among films), against a bar of 15% and 90% for predicting no change", "least_change_taken_as_resolved": "45%"}, "Tauc gap": {"bar": "missed, with an error in a change of 23%, against a bar of 9% and 39% for predicting no change", "least_change_taken_as_resolved": "26%"}, "mean bond length": {"bar": "missed, with an error in a change of 2.7% among films, against a bar of 2% and 22% for predicting no change", "least_change_taken_as_resolved": "4%"}, "mean coordination number": {"bar": "missed, with an error in a change of 13% (15% among films), against a bar of 10% and 69% for predicting no change", "least_change_taken_as_resolved": "17%"}}}, "atoms_in_the_cell": {"Al": 23, "B": 17, "O": 60}, "density_g_per_cm3": 2.759, "mean_coordination": 4.025, "mean_bond_length_angstrom": 1.68, "formation_energy_ev_per_atom": -2.899, "static_dielectric_constant": 6.675, "refractive_index": 1.615, "tauc_gap_ev": 6.647, "electronic_dielectric_constant": 2.576, "hse06_gap_between_levels_at_gamma_ev": 6.173, "failures": ["It gave no elastic constants. They came out unstable, which this method's noise can cause."], "structure_from_the_learned_potential": {"cubic_cell_side_angstrom": 10.265, "positions_angstrom": {"Al": [[2.973, 4.032, 8.925], [8.23, 1.101, 1.394], [4.932, 4.429, 5.995], [6.237, 0.868, 9.186], [2.433, 7.317, 8.34], [0.022, 5.335, 4.822], [9.034, 0.548, 8.483], [8.971, 2.989, 3.487], [1.924, 10.247, 6.702], [6.119, 1.444, 3.055], [0.853, 9.946, 1.413], [1.787, 4.725, 6.713], [4.846, 9.66, 4.74], [0.69, 7.221, 2.346], [5.755, 9.162, 1.572], [8.056, 8.008, 3.912], [7.184, 1.526, 5.962], [0.033, 3.678, 0.309], [2.757, 4.579, 1.384], [8.915, 5.396, 2.222], [0.121, 2.128, 5.675], [3.016, 5.827, 4.058], [3.347, 8.443, 2.538]], "B": [[0.646, 2.466, 8.412], [1.157, 6.079, 0.317], [2.611, 1.162, 4.815], [4.376, 8.736, 9.961], [6.522, 6.026, 7.696], [8.427, 5.22, 8.882], [5.12, 2.51, 7.4], [1.545, 2.438, 3.058], [4.797, 3.873, 3.285], [0.806, 7.592, 6.244], [6.13, 7.264, 5.738], [4.407, 2.685, 0.017], [0.108, 8.343, 9.698], [9.759, 9.433, 5.187], [2.537, 0.846, 9.589], [7.266, 7.156, 9.559], [7.021, 7.057, 1.662]], "O": [[5.701, 6.037, 6.561], [0.461, 2.191, 9.724], [8.434, 6.491, 9.473], [3.239, 2.091, 9.756], [5.363, 9.72, 9.978], [6.7, 7.934, 2.687], [6.767, 0.225, 1.897], [7.291, 5.775, 1.696], [2.224, 6.416, 1.244], [6.352, 7.087, 8.549], [9.26, 4.28, 9.23], [7.963, 0.926, 9.883], [0.282, 0.114, 5.76], [8.936, 4.741, 3.918], [2.56, 1.575, 3.532], [0.964, 7.164, 9.406], [5.48, 4.339, 4.346], [7.586, 0.615, 7.447], [10.128, 8.113, 5.442], [4.928, 2.671, 2.707], [7.644, 2.22, 2.707], [9.282, 7.126, 3.035], [1.613, 8.799, 2.604], [1.774, 8.306, 6.928], [6.036, 2.904, 6.431], [3.224, 10.239, 5.289], [4.037, 4.075, 0.169], [3.761, 4.746, 2.829], [5.092, 1.283, 7.884], [1.603, 3.369, 7.962], [1.26, 5.979, 3.698], [2.235, 0.445, 8.332], [3.694, 8.295, 8.923], [9.854, 0.745, 1.776], [4.298, 3.619, 7.641], [4.594, 9.685, 2.97], [6.946, 7.805, 0.466], [5.63, 2.208, 10.264], [10.258, 8.514, 0.766], [9.295, 3.697, 1.714], [0.732, 6.232, 6.323], [6.051, 0.752, 4.74], [2.23, 0.139, 0.437], [1.728, 3.231, 1.976], [10.245, 5.989, 1.107], [1.535, 4.703, 10.154], [5.341, 8.325, 5.726], [0.494, 3.938, 5.769], [7.423, 5.046, 7.907], [10.091, 1.785, 7.544], [3.19, 4.899, 5.566], [3.65, 7.376, 3.836], [7.348, 7.11, 5.233], [8.667, 9.581, 4.427], [9.903, 9.221, 8.763], [8.624, 2.224, 5.202], [4.289, 8.193, 1.0], [1.975, 1.735, 5.869], [0.387, 2.39, 3.784], [2.728, 5.626, 8.039]]}}, "structure_relaxed_by_dft": {"cubic_cell_side_angstrom": 10.202, "positions_angstrom": {"Al": [[2.986, 4.024, 8.876], [8.192, 1.155, 1.402], [4.911, 4.387, 5.945], [6.261, 0.865, 9.063], [2.427, 7.293, 8.262], [10.197, 5.33, 4.817], [8.997, 0.557, 8.438], [8.831, 2.992, 3.506], [1.932, 0.008, 6.633], [6.016, 1.331, 3.02], [0.858, 9.913, 1.413], [1.78, 4.708, 6.681], [4.773, 9.505, 4.668], [0.662, 7.202, 2.337], [5.777, 9.078, 1.5], [7.979, 7.964, 3.916], [7.108, 1.466, 5.905], [0.12, 3.589, 0.414], [2.752, 4.572, 1.363], [8.839, 5.351, 2.198], [0.109, 2.141, 5.643], [3.0, 5.839, 4.034], [3.328, 8.412, 2.442]], "B": [[0.661, 2.46, 8.368], [1.159, 6.056, 0.305], [2.571, 1.155, 4.711], [4.395, 8.692, 9.833], [6.498, 5.932, 7.7], [8.412, 5.124, 8.891], [5.059, 2.464, 7.332], [1.452, 2.427, 2.985], [4.75, 3.824, 3.27], [0.786, 7.574, 6.205], [6.093, 7.202, 5.762], [4.432, 2.677, 0.023], [0.101, 8.295, 9.63], [9.681, 9.41, 5.14], [2.535, 0.854, 9.524], [7.266, 7.099, 9.535], [6.954, 6.977, 1.701]], "O": [[5.694, 5.951, 6.555], [0.516, 2.139, 9.676], [8.43, 6.426, 9.445], [3.243, 2.094, 9.721], [5.407, 9.648, 9.87], [6.597, 7.843, 2.724], [6.804, 0.17, 1.886], [7.199, 5.691, 1.695], [2.226, 6.411, 1.253], [6.346, 7.019, 8.53], [9.269, 4.205, 9.242], [7.961, 0.951, 9.834], [0.283, 0.15, 5.704], [8.846, 4.746, 3.913], [2.454, 1.532, 3.413], [0.969, 7.128, 9.345], [5.46, 4.334, 4.292], [7.51, 0.619, 7.437], [10.052, 8.085, 5.385], [4.84, 2.602, 2.716], [7.514, 2.205, 2.731], [9.18, 7.109, 2.987], [1.599, 8.766, 2.601], [1.767, 8.29, 6.865], [5.963, 2.841, 6.338], [3.174, 10.159, 5.188], [4.06, 4.072, 0.183], [3.688, 4.694, 2.837], [5.02, 1.242, 7.825], [1.619, 3.356, 7.916], [1.239, 5.991, 3.706], [2.226, 0.483, 8.257], [3.698, 8.274, 8.798], [9.828, 0.806, 1.793], [4.279, 3.601, 7.594], [4.577, 9.676, 2.88], [6.957, 7.762, 0.509], [5.65, 2.19, 10.172], [10.191, 8.48, 0.766], [9.184, 3.644, 1.722], [0.7, 6.217, 6.323], [5.989, 0.659, 4.714], [2.242, 0.111, 0.423], [1.629, 3.231, 1.885], [10.197, 5.935, 1.123], [1.566, 4.687, 10.085], [5.264, 8.234, 5.743], [0.466, 3.937, 5.763], [7.377, 4.935, 7.942], [10.026, 1.795, 7.497], [3.173, 4.892, 5.525], [3.663, 7.384, 3.778], [7.329, 7.094, 5.281], [8.572, 9.557, 4.403], [9.827, 9.156, 8.688], [8.542, 2.212, 5.198], [4.29, 8.134, 0.937], [1.986, 1.762, 5.781], [0.339, 2.443, 3.768], [2.737, 5.61, 7.987]]}}, "run_times": ["melt and quench on the learned potential PET-MAD-S 1.6 (with VASP's single points, to correct its pressure), 6 runs (100 atoms): 3,861 to 6,778 s each on 4 vCPUs (AMD EPYC, Intel Xeon).", "r²SCAN+rVV10 relaxation in VASP, 6 runs (100 atoms): 198 to 690 s each on 16 vCPUs (AMD EPYC, Intel Xeon).", "r²SCAN response to a field in VASP, 4 runs (100 atoms): 452 to 855 s each on 16 vCPUs (AMD EPYC, Intel Xeon).", "r²SCAN+rVV10 force constants in VASP, 4 runs (100 atoms): 410 to 1,326 s each on 16 vCPUs (AMD EPYC, Intel Xeon).", "r²SCAN+rVV10 elastic constants in VASP, with no result: 760 s on 16 vCPUs (AMD EPYC).", "HSE06 levels in VASP, 4 runs (100 atoms): 92 to 147 s each on 16 vCPUs (AMD EPYC, Intel Xeon).", "r²SCAN optical spectrum in VASP, 4 runs (100 atoms): 295 to 477 s each on 16 vCPUs (AMD EPYC, Intel Xeon).", "r²SCAN+rVV10 elastic constants in VASP, 5 runs (100 atoms): 576 to 906 s each on 16 vCPUs (AMD EPYC, Intel Xeon)."]}